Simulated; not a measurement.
{"material": "Fm-3m ZrC(100) on Pm-3m LaMg(110)", "family": "joints between two conductors", "design": {"substrate": "LaMg", "film": "ZrC", "fit": 1}, "method": "One abrupt interface between two stoichiometric slabs in vacuum, at 0 K, with the film strained to the substrate. Indices are on the axes of each space group's standard setting. Each crystal was relaxed beforehand in r²SCAN+rVV10 in VASP. The learned potential PET-MAD ranked its faces and endings, and with D3 chose the arrangement, and but for magnetic metals and some other magnets set the film's thinning and inner displacements and each slab's far face, which DFT holds as they are. r²SCAN+rVV10 in our DFT code (PAW, 480 eV, dipole correction) relaxed up to 6 Å on each side of the interface, and the same atoms of each slab alone, for up to three pairs of endings. The values are those of the pair with the highest work of separation less the cost of its two cuts, which is the potential's less what the bare slabs gain in DFT.", "check_against_measurements": {"summary": "The works were compared with published values for 30 pairs. The 6 pairs of solid elements, whose values rest on estimated surface energies, were 0.27 J/m² off (root mean square), but the 24 of a metal on a carbide, nitride or boride, mostly measured as liquid drops and then raised by 28% (the median by which the solid metals' calculated surface energies exceed their liquids' measured surface tensions), were 1.3 J/m² too high on average, and their differences hardly beat predicting none (1.15 against 1.26 J/m²). The work functions of 41 faces, nearly all of elements, were 0.31 eV off, and 0.11 eV too low on average. Works between other compounds, and the distance, are unchecked. About a fifth of the library was added after this comparison: most of its magnets, ordered alloys and semimetals, every crystal of over 24 atoms, and those with Pr, Nd or a noble gas.", "properties": {"work of separation": {"bar": "missed, with an error in a change of 1.18 J/m², against a bar of 0.45 and 1.44 for predicting no change", "least_change_taken_as_resolved": "1.45 J/m²"}, "contact potential": {"bar": "missed, with an error in a change of 0.41 eV, against a bar of 0.30 and 0.82 for predicting no change", "least_change_taken_as_resolved": "0.45 eV"}}}, "warnings": ["Nothing tests how far the two crystals would react in time, or whether this interface could be grown. Other faces, endings or oxygen contents can give very different values."], "substrate": {"formula": "LaMg", "space_group": "Pm-3m", "lattice_lengths_A": [3.963, 3.963, 3.963], "face": "(110)", "cells_in_the_ending": 1, "outer_planes_before_relaxing": "LaMg, LaMg at 2.8 Å", "on_the_relaxed_bare_face": "each element's outermost atom lies at a depth of 0.0 Å for Mg and 0.1 Å for La", "bare_work_function_eV": 3.37}, "film": {"formula": "ZrC", "space_group": "Fm-3m", "lattice_lengths_A": [4.705, 4.705, 4.705], "face": "(100)", "cells_in_the_ending": 1, "outer_planes_before_relaxing": "ZrC, ZrC at 2.4 Å", "on_the_relaxed_bare_face": "each element's outermost atom lies at a depth of 0.0 Å for C and 0.1 Å for Zr", "note": "The lattice lengths are the unstrained crystal's, and the bare levels the strained film's.", "bare_work_function_eV": 4.1}, "fit": "6 cells of ZrC(100) on 3 of LaMg(110), with [011] along [1-11], in 66.6 Å² and 90 atoms; the film is strained by +3.2% and −2.7% in the plane and +0.0% along its normal", "values": {"work_of_separation_J_per_m2": 2.26, "shortest_distance_across_A": 2.23, "contact_potential_eV": 0.73}, "standard_errors": {}, "definitions": {"work_of_separation_J_per_m2": "The energy to part the interface into two relaxed slabs, with the film still strained.", "shortest_distance_across_A": "The shortest distance between an atom of the substrate and one of the film.", "contact_potential_eV": "The film's work function less the substrate's, on the bare faces that join."}, "search": ["the learned potential PET-MAD, with D3's dispersion, relaxed 32 placings, and has a work of separation of 2.49 J/m² for this one", "LaMg ends, before relaxing and in one cell of its face, in LaMg, LaMg at 2.8 Å", "ZrC ends, before relaxing and in one cell of its face, in ZrC, ZrC at 2.4 Å"], "other_endings": [], "bonding": "shortest distance across 2.23 Å (C–Mg, the film's atom first); contacts within 1.17 times their covalent radii and 0.7 Å of both atoms' shortest: C–Mg 4.5 per nm² at 2.23–2.25 Å, C–La 4.5 per nm² at 2.54–2.65 Å", "structure": {"cell_A": [[3.963, 5.605, 0.0], [-7.927, 5.605, 0.0], [0.0, 0.0, 36.0]], "symbols": "La Mg La Mg La Mg La Mg La Mg La Mg La Mg La Mg La Mg La Mg La Mg La Mg La Mg La Mg La Mg Zr C Zr C Zr C Zr C Zr C Zr C Zr C Zr C Zr C Zr C Zr C Zr C Zr C Zr C Zr C Zr C Zr C Zr C Zr C Zr C Zr C Zr C Zr C Zr C Zr C Zr C Zr C Zr C Zr C Zr C", "substrate_atoms": 30, "positions_from_the_learned_potential_A": [[-3.96, 5.6, 6.54], [-1.98, 8.4, 6.55], [-3.96, 8.41, 9.26], [-1.98, 5.61, 9.22], [-3.96, 5.61, 12.04], [-1.98, 8.41, 12.04], [-3.9, 8.67, 14.91], [-1.97, 5.76, 14.57], [-3.53, 6.26, 17.44], [-1.5, 9.03, 17.8], [-3.96, 11.2, 6.54], [-5.95, 8.4, 6.55], [-0.0, 2.8, 9.26], [-5.94, 5.61, 9.22], [0.0, 0.0, 12.04], [1.98, 2.8, 12.04], [-0.11, 2.78, 14.91], [-5.77, 5.8, 14.83], [-0.01, 0.1, 17.45], [1.95, 2.91, 17.82], [-0.0, 5.6, 6.54], [-1.98, 2.79, 6.55], [-3.96, 2.8, 9.26], [1.99, 5.61, 9.22], [-0.0, 5.61, 12.04], [-1.98, 2.8, 12.04], [-3.96, 2.96, 14.83], [1.77, 5.67, 14.84], [-0.46, 5.19, 17.45], [-2.48, 2.41, 17.81], [-0.35, 2.44, 29.39], [1.97, 2.91, 29.46], [1.96, 2.91, 27.1], [-0.35, 2.44, 27.13], [-0.35, 2.44, 24.78], [1.97, 2.91, 24.78], [1.96, 2.91, 22.46], [-0.35, 2.44, 22.41], [-0.34, 2.46, 20.18], [1.96, 2.91, 20.08], [-5.63, 6.18, 29.39], [-3.32, 6.65, 29.46], [-3.32, 6.65, 27.1], [-5.63, 6.18, 27.13], [-5.63, 6.18, 24.78], [-3.32, 6.65, 24.78], [-3.32, 6.65, 22.46], [-5.64, 6.18, 22.41], [-5.64, 6.17, 20.2], [-3.33, 6.64, 20.02], [-2.99, 4.31, 29.39], [-0.68, 4.78, 29.46], [-0.68, 4.78, 27.1], [-2.99, 4.31, 27.13], [-2.99, 4.31, 24.78], [-0.68, 4.78, 24.78], [-0.68, 4.78, 22.46], [-2.99, 4.31, 22.41], [-3.0, 4.32, 20.21], [-0.67, 4.79, 20.03], [1.63, 5.25, 29.39], [-0.02, 0.11, 29.46], [-0.02, 0.11, 27.1], [1.63, 5.25, 27.13], [1.64, 5.25, 24.78], [-0.02, 0.11, 24.78], [-0.02, 0.11, 22.46], [1.64, 5.25, 22.41], [1.64, 5.26, 20.2], [-0.02, 0.11, 20.0], [-3.65, 8.98, 29.39], [-5.3, 3.84, 29.46], [-5.3, 3.85, 27.1], [-3.65, 8.98, 27.13], [-3.65, 8.98, 24.78], [-5.3, 3.84, 24.78], [-5.31, 3.85, 22.46], [-3.65, 8.98, 22.41], [-3.66, 8.97, 20.18], [-5.3, 3.85, 20.04], [-1.01, 7.11, 29.39], [-2.66, 1.98, 29.46], [-2.66, 1.98, 27.1], [-1.01, 7.11, 27.13], [-1.01, 7.11, 24.78], [-2.66, 1.98, 24.78], [-2.65, 1.98, 22.46], [-1.01, 7.12, 22.41], [-1.01, 7.12, 20.21], [-2.66, 1.98, 20.04]], "relaxed_positions_A": [[-3.96, 5.6, 6.54], [-1.98, 8.4, 6.55], [-3.96, 8.41, 9.26], [-1.98, 5.61, 9.22], [-3.96, 5.61, 12.04], [-1.98, 8.41, 12.04], [-3.92, 8.57, 14.99], [-1.98, 5.71, 14.56], [-3.45, 6.35, 17.42], [-1.41, 9.12, 17.87], [-3.96, 11.2, 6.54], [-5.95, 8.4, 6.55], [-0.0, 2.8, 9.26], [-5.94, 5.61, 9.22], [0.0, 0.0, 12.04], [1.98, 2.8, 12.04], [-0.07, 2.8, 14.99], [-5.78, 5.72, 14.86], [-0.01, 0.1, 17.48], [1.97, 2.9, 17.9], [-0.0, 5.6, 6.54], [-1.98, 2.79, 6.55], [-3.96, 2.8, 9.26], [1.99, 5.61, 9.22], [0.0, 5.61, 12.04], [-1.98, 2.8, 12.04], [-3.96, 2.89, 14.88], [1.79, 5.65, 14.86], [-0.54, 5.06, 17.42], [-2.58, 2.29, 17.88], [-0.35, 2.44, 29.43], [1.97, 2.91, 29.5], [1.97, 2.91, 27.14], [-0.35, 2.44, 27.18], [-0.34, 2.44, 24.82], [1.97, 2.91, 24.82], [1.97, 2.91, 22.49], [-0.34, 2.44, 22.43], [-0.33, 2.46, 20.2], [1.97, 2.91, 20.12], [-5.63, 6.18, 29.43], [-3.32, 6.64, 29.5], [-3.32, 6.64, 27.14], [-5.63, 6.18, 27.18], [-5.63, 6.18, 24.82], [-3.32, 6.64, 24.82], [-3.32, 6.64, 22.5], [-5.63, 6.17, 22.44], [-5.63, 6.16, 20.22], [-3.33, 6.63, 20.06], [-2.99, 4.31, 29.43], [-0.68, 4.77, 29.5], [-0.68, 4.78, 27.14], [-2.99, 4.31, 27.18], [-2.99, 4.31, 24.82], [-0.68, 4.78, 24.82], [-0.67, 4.78, 22.5], [-2.98, 4.31, 22.45], [-2.99, 4.31, 20.22], [-0.66, 4.79, 20.06], [1.63, 5.24, 29.43], [-0.01, 0.1, 29.5], [-0.02, 0.11, 27.14], [1.63, 5.24, 27.18], [1.64, 5.24, 24.82], [-0.01, 0.1, 24.82], [-0.01, 0.1, 22.5], [1.64, 5.25, 22.44], [1.64, 5.25, 20.22], [-0.01, 0.1, 20.02], [-3.65, 8.98, 29.43], [-5.3, 3.84, 29.5], [-5.3, 3.84, 27.14], [-3.65, 8.98, 27.18], [-3.65, 8.98, 24.82], [-5.3, 3.84, 24.82], [-5.3, 3.83, 22.5], [-3.65, 8.98, 22.43], [-3.66, 8.96, 20.2], [-5.3, 3.84, 20.1], [-1.01, 7.11, 29.43], [-2.66, 1.97, 29.5], [-2.66, 1.97, 27.14], [-1.01, 7.11, 27.18], [-1.01, 7.11, 24.82], [-2.66, 1.97, 24.82], [-2.65, 1.98, 22.5], [-1.01, 7.11, 22.45], [-1.01, 7.11, 20.22], [-2.65, 1.97, 20.1]], "largest_force_eV_per_A": 0.024}, "run_times": ["structure search with the learned potential PET-MAD and D3 (90 atoms): 119 s on 16 vCPUs (AMD EPYC).", "r²SCAN+rVV10 relaxation of a slab in our DFT code, 3 runs (30 to 90 atoms): 19 to 213 s each on 16 vCPUs (AMD EPYC, Intel Xeon).", "r²SCAN+rVV10 single point of a slab in our DFT code, 3 runs (30 to 90 atoms): 25 to 352 s each on 16 vCPUs (AMD EPYC, Intel Xeon)."]}